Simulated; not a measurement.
{"formula": "TbCuS2", "space_group": "P2_1/c", "property": "relaxed structure and formation energy", "method": {"name": "r²SCAN", "program": "our DFT code", "known_error": "On compounds of trivalent lanthanides with 4f in the core in our tests, it missed measured volumes by 1.5% and five formation enthalpies by 0.1 eV per atom on average. Its competing phases and elements may have used one too. Put on one zero, their energies agreed within 0.13 meV per atom in nine of ten, but about one magnetic run in fifty ended in another state."}, "notes": ["A learned potential took the relaxation's first steps, and DFT finished it. No distortion of lower symmetry was looked for, except any that an order of spins or orbitals brings, so the crystal may be unstable against one.", "The hull is built from a list of measured and predicted phases of these elements, in the same method. Most of those were relaxed by a learned potential and then loosely by DFT, which in a few left the potential's cell as it was.", "A label such as S1 counts that element's sites, in the structure's order.", "Tb is calculated as trivalent, with its 4f electrons held in the core, so their moment and levels are left out. Its PAW file is pslibrary's, regenerated with an added f projector that was set by agreement with VASP.", "Holding 4f in the core leaves false steps in formation energy from one lanthanide to the next. The energy above the hull mostly cancels these steps. A frozen 4f shell overstates the lanthanides' contraction. In our r²SCAN tests against measured cells, insulators' volumes were typically 2% too large with Pr or Nd and 1 to 2% too small with Dy to Tm, against 0.5% too large with Y, La or Lu.", "r²SCAN puts Cu's and Ag's filled d levels too high, so such a compound's gap is typically 0.6 to 1.1 eV too narrow, and can close."], "values": {"formation_energy_eV_per_atom": -1.62, "energy_above_hull_meV_per_atom": 0, "band_gap_eV": 1.49, "gap_is_direct": true, "least_direct_gap_eV": 1.49, "density_g_per_cm3": 6.38, "volume_Å3_per_atom": 18.65, "magnetic_order_without_4f_moments": "none", "dimensions_of_bonding": 3, "is_polar": false, "nearest_neighbours_Å": {"Cu–S": 2.3, "Tb–S": 2.77}, "neighbours": {"Tb": "7 S at 2.77 to 3.01 Å and 3 Cu (1 at 3.19, 1 at 3.26 and 1 at 3.28 Å)", "Cu": "4 S (2 at 2.30, 1 at 2.39 and 1 at 2.44 Å), 1 Cu at 2.51 Å and 3 Tb (1 at 3.19, 1 at 3.26 and 1 at 3.28 Å) [CuS₄ tetrahedron, angles 102 to 117°]", "S1": "1 Cu at 2.30 Å and 4 Tb (2 at 2.77, 1 at 2.80 and 1 at 2.84 Å)", "S2": "3 Cu (1 at 2.30, 1 at 2.39 and 1 at 2.44 Å) and 3 Tb (1 at 2.80, 1 at 2.82 and 1 at 3.01 Å)"}, "shortest_distances_of_other_pairs_Å": {"Tb–Tb": 3.92}, "lowest_mixture_of_other_formulas": [{"formula": "TbCu3S3", "space_group": "R-3", "share_of_atoms": 0.583, "formation_energy_eV_per_atom": -1.021, "structure_is_from": "the Materials Project"}, {"formula": "Tb2S3", "space_group": "Pnma", "share_of_atoms": 0.417, "formation_energy_eV_per_atom": -2.41, "structure_is_from": "the Materials Project"}], "energy_above_that_mixture_meV_per_atom": -20}, "measured": ["Measured at an unlisted temperature: a = 6.391 Å, b = 7.000 Å, c = 6.705 Å and β = 98.21° (Zeitschrift für Naturforschung B 60, 917, 2005; COD 7222561). The relaxed volume is 0.5% larger. In the measured cell, the relaxed fractional coordinates put every atom within 0.07 Å of its measured place.", "Measured: volume 18.56 Å³/atom (diffraction)."], "structure": {"cell": {"a": 6.382, "b": 7.006, "c": 6.731, "beta": 97.46}, "sites": [["Tb", "4e", 0.1932, 0.0492, 0.3019], ["Cu", "4e", 0.4174, 0.6574, 0.4459], ["S", "4e", 0.0762, 0.7266, 0.4975], ["S", "4e", 0.4108, 0.115, 0.7198]], "relaxed_in": "r²SCAN", "before_relaxation": {"source": "a measured one from the Crystallography Open Database", "space_group": "P2_1/c", "cell": {"a": 6.391, "b": 7, "c": 6.705, "beta": 98.21}, "sites": [["Tb", "4e", 0.1939, 0.0501, 0.3032], ["Cu", "4e", 0.4097, 0.6557, 0.4389], ["S", "4e", 0.0733, 0.7278, 0.4998], ["S", "4e", 0.4091, 0.1151, 0.7161]]}}, "notes_on_the_results": {"notes": ["Through its 7 S, Tb shares edges with 7 Tb and 4 Cu, and corners with 4 Tb and 5 Cu. Through its 4 S, Cu shares edges with 4 Tb and 1 Cu, and corners with 5 Tb and 4 Cu (Cu–S–Cu 100 to 151°).", "The formation energy is relative to hcp Tb (taken without spin, though weak 5d moments would lower that metal by about 20 meV per atom in r²SCAN with 4f frozen), fcc Cu and orthorhombic S₈.", "Learned potentials relaxed some other structures of this formula and put them higher, and DFT didn't calculate them, so one may still be lower. The nearest are in space groups Pnma and P2_12_12_1, and are estimated to lie about 10 and 10 meV per atom higher.", "The relaxed crystal is itself among the listed phases, one from the Materials Project, and the Materials Project or the COD lists a sample in its space group.", "No moments survive from a start with parallel spins.", "The band gap is direct, at Γ."]}, "run_times": {"relaxation_and_ground_state": ["Our DFT code, r²SCAN single point (16 atoms, 36 k-points, spin-polarised): 13 s on 4 vCPUs (AMD EPYC).", "Our DFT code, r²SCAN single point (16 atoms, 126 k-points): 8 s on 16 vCPUs (AMD EPYC).", "Our DFT code, r²SCAN relaxation (16 atoms, 36 k-points, 6 steps): 8 s on 16 vCPUs (AMD EPYC).", "Our DFT code, r²SCAN single point with band energies (16 atoms, 36 k-points, bands at 88 k-points): 11 s on 16 vCPUs (AMD EPYC).", "Our DFT code, r²SCAN single point with band energies (16 atoms, 36 k-points, bands at 5 k-points): 11 s on 4 vCPUs (AMD EPYC).", "Together these used 8.8 vCPU-minutes."]}}